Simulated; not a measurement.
{"formula": "Tl3LaO6", "space_group": "P2_1/m", "property": "Bader charges", "method": {"name": "r²SCAN, with Bader's analysis of the density", "program": "our DFT code", "known_error": "In our tests on over 100 crystals, our DFT code's and VASP's mean charges of an element differed by 0.01 e in the median, and by about 0.3 e at most, in perchlorates, where our DFT code's match a calculation with all the electrons."}, "notes": ["Sites are numbered by element in the order of the structure's list, and are given only where an element's atoms differ by 0.05 e or more.", "A Bader charge is not an oxidation state: in a salt it's usually smaller, and in an alloy it also counts how the atoms share the space.", "Our own script averages the atoms' charges, and gives any maximum of the density on a bond between two like atoms of a non-metal or metalloid to those atoms.", "The values leave out spin–orbit coupling."], "structure": {"cell": {"a": 9.359, "b": 3.481, "c": 9.327, "beta": 108.88}, "sites": [["Tl", "2e", 0.01, 0.25, 0.1806], ["Tl", "2e", 0.33, 0.25, 0.9514], ["Tl", "2e", 0.5907, 0.25, 0.6682], ["La", "2e", 0.1951, 0.25, 0.5604], ["O", "2e", 0.1005, 0.25, 0.9638], ["O", "2e", 0.2528, 0.25, 0.302], ["O", "2e", 0.5542, 0.25, 0.8956], ["O", "2e", 0.5905, 0.25, 0.422], ["O", "2e", 0.7756, 0.25, 0.224], ["O", "2e", 0.9505, 0.25, 0.6033]], "relaxed_in": "r²SCAN", "starting_structure": "a calculated one from the Alexandria database"}, "values": {"mean_charges_e": {"Tl": 1.58, "La": 2.12, "O": -1.14}, "charges_of_unlike_sites_e": {"O1": -1.06, "O2": -1.1, "O3": -1.07, "O4": -1.17, "O5": -1.18, "O6": -1.28}, "mean_basin_volumes_Å3": {"Tl": 16.0, "La": 17.3, "O": 13.0}}, "ground_state": {"method": "r²SCAN", "program": "our DFT code", "energy_above_hull_meV_per_atom": 41, "magnetic_order": "none"}, "notes_on_the_results": {"notes": ["The remaining notes are on the crystal's structure and ground state.", "At its size, the gap in r²SCAN is typically 20 to 40% too narrow, by our tests, and can be under half the real one."]}, "run_times": {"this_property": ["Our DFT code, r²SCAN single point with Bader charges (20 atoms, 144 k-points): 16 s on 16 vCPUs (Intel Xeon)."]}}